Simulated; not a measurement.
{"kind": "a ferroelectric domain wall in a random alloy", "material": "Al₀.₆₃₀Sc₀.₃₇₀N", "phase": "wurtzite (P6₃mc), whose non-polar parent has flat hexagonal layers. That phase is assumed, and needn't be the stable one, nor switch in practice", "condition": "on its own relaxed lattice", "wall": "180° wall on (21-30), an IDB* with a kink every 2½ cells, whose step moves those kinks", "method": "Plane-wave PAW DFT at 0 K, with no applied field and no zero-point energy, in the DFT code, whose builds are named with the runs below. The main method is r²SCAN+rVV10, on whose forces the structures were relaxed. The periodic cell has 216 sites and two walls, and is 29 Å long. It holds one random arrangement (number 1), with the guests spread evenly over the planes, and its lattice is the single domain's, relaxed in the host's shape. The wall's energy is the mean of four walls, from two cells in which the domains have changed places, so that the alloy's local preference for either domain cancels. One wall was then put at four places, 1.1 Å apart, which climbing elastic bands join. The learned potential PET-MAD proposed starts and steps. It relaxed 6 shaken copies of each single domain, 11 of each place of the wall and several starting paths for each band, and DFT tried the lowest. A copy of a single domain in which a row had reversed wasn't counted, though in a rich alloy one can be lower. The values in r²SCAN, PBEsol, LDA and HSE06 are single points on the main method's structures, stretched as each one's lattice of the pure host is, which tend to agree better than separate relaxations would. In a rich alloy the pure host's stretch leaves the other methods under stress. The DFT code's energies are on a shifted 2×2×1 k-mesh, at a cutoff of 540 eV (510 in HSE06). Its search for lower electronic states was on for each of those points, which were closed shells, without spin. Each step reverses only two columns, so its barrier goes by the few cations in those, and no mean is given.", "numerical_checks": "One arrangement in a small cell is only a sample. Along one series of AlScN the wall's energy strayed from a smooth trend by up to about 20%. Barriers hold only for the cell that is named, since in AlN eight lone defects' effects on one changed by 100% of their mean size, on average, in a cell of twice the area.", "series": ["The 180° wall on (21-30), an IDB* with a kink every 2½ cells, whose step moves those kinks, in AlN alloyed with Sc, in arrangement 1, changing the share of its Al that is replaced", "The 180° wall on (21-30), an IDB* with a kink every 2½ cells, whose step moves those kinks, in AlN with about 38% of its Al replaced, in arrangement 1, changing the guests"], "lab_check": "No measured barrier or binding energy was found, nor any directly measured wall energy, so those are unchecked. The main method met five of six marks on walls' structure and gap, which were set beforehand. At GaN's (10-10) wall one domain's Ga layers lie 7.5 pm along c from the other's N layers, against a measured 8 ± 1 (7% less), and the wall expands by 4.7 pm, against 0 ± 4, which is the miss (1.7% of the planes' spacing; Labat et al., doi:10.1021/acsnano.5b03857). That plane is lower than (11-20), as is seen. The gap there is unchanged within 0.4%, where luminescence suggests a fall of 0.55% (arXiv:1607.04036). That met its mark only barely, so small changes of a gap shouldn't be trusted. In GaN with 31% Sc, the steps between facing columns are 2% larger for the metals, and 15% smaller for N, than those imaged in a film that its authors modelled at that share (arXiv:2312.08645).", "wall_energy_mJ_per_m2": {"r²SCAN+rVV10": 199, "r²SCAN": 192, "PBEsol": 186, "LDA": 195, "HSE06": 189}, "agreement": "The methods agree on the sign of the wall's energy, and span 7% of the largest value.", "frame": "The wall lies in the xy plane, with the domain A above it and B below, and a step moves it upwards, so that B grows. From the non-polar parent, A's cations are shifted against its anions towards +x, and B's towards −x, and at a 90° wall both towards +z as well. A row is a line of atoms along x.", "steps": [{"band": 1, "cations_in_the_rows_that_reverse": {"Al": 2, "Sc": 2}, "barrier_upwards_and_downwards_eV": {"r²SCAN+rVV10": [0.396, 0.196], "r²SCAN": [0.408, 0.206], "PBEsol": [0.372, 0.197], "LDA": [0.378, 0.203], "HSE06": [0.412, 0.21]}}, {"band": 2, "cations_in_the_rows_that_reverse": {"Al": 2, "Sc": 2}, "barrier_upwards_and_downwards_eV": {"r²SCAN+rVV10": [0.117, 0.744], "r²SCAN": [0.119, 0.754], "PBEsol": [0.116, 0.672], "LDA": [0.123, 0.686], "HSE06": [0.114, 0.761]}}, {"band": 3, "cations_in_the_rows_that_reverse": {"Al": 3, "Sc": 1}, "top_over_its_first_and_last_end_eV": {"r²SCAN+rVV10": [0.587, 0.271], "r²SCAN": [0.577, 0.261], "PBEsol": [0.513, 0.232], "LDA": [0.543, 0.255], "HSE06": [0.548, 0.227]}, "highest_climb_between_its_images_upwards_and_downwards_eV": {"r²SCAN+rVV10": [0.59, 0.29]}}], "in_r²SCAN+rVV10": {"lattice_Å": {"a": 3.28, "c": 4.997}, "shift_between_the_domains_as_a_share_of_the_pure_host's": 0.88, "wall's_area_in_the_cell_Å2": 86.7, "pure_host's_wall_energy_mJ_per_m2": 292, "bonds_and_charges": {"about": "An ion's neighbours are the counter-ions within 1.27 times the mean of its three shortest bonds.", "in_a_single_domain": {"Al": {"ions_by_number_of_neighbours": {"4": 68}, "shortest_mean_longest_bond_Å": [1.843, 1.915, 2.016], "least_and_most_Bader_charge": [2.48, 2.5]}, "N": {"least_and_most_Bader_charge": [-2.5, -1.81]}, "Sc": {"ions_by_number_of_neighbours": {"4": 39, "5": 1}, "shortest_mean_longest_bond_Å": [2.006, 2.075, 2.55], "least_and_most_Bader_charge": [1.86, 1.9]}}, "within_2.9_Å_of_the_walls": {"Al": {"ions_by_number_of_neighbours": {"4": 29}, "shortest_mean_longest_bond_Å": [1.837, 1.918, 2.044], "least_and_most_Bader_charge": [2.48, 2.5]}, "N": {"least_and_most_Bader_charge": [-2.5, -1.79]}, "Sc": {"ions_by_number_of_neighbours": {"4": 18, "5": 1}, "shortest_mean_longest_bond_Å": [1.994, 2.078, 2.499], "least_and_most_Bader_charge": [1.86, 1.91]}}}}, "gap_on_the_k-mesh,_which_misses_Γ,_in_a_single_domain_and_with_the_walls_eV": {"r²SCAN+rVV10": [3.88, 3.79], "HSE06": [4.8, 4.71]}, "structure_in_r²SCAN+rVV10": {"about": "The atoms within 2.9 Å of the plane where the domains were joined, in Å.", "cell": [[9.993, 0.0, 0.0], [0.0, 8.679, 0.0], [-0.002, 2.965, 29.078]], "atoms": ["Al -0.417 2.472 -2.864", "Al 2.057 4.323 -2.558", "N 0.139 4.258 -2.443", "Al 7.127 4.375 -2.572", "N 5.273 4.489 -2.636", "Al -0.530 8.114 -1.772", "N 2.776 8.087 -1.849", "Sc 4.824 8.027 -1.859", "N 7.478 8.085 -1.807", "Sc 2.223 1.297 -1.528", "N 0.054 1.228 -1.479", "Al 7.052 1.330 -1.532", "N 5.105 1.346 -1.563", "Al -0.433 4.972 -0.784", "N 2.655 4.830 -0.858", "Sc 4.770 4.909 -0.695", "N 7.571 4.973 -0.767", "Sc 2.209 6.799 -0.417", "N 0.020 6.813 -0.450", "Al 7.081 6.788 -0.374", "N 5.093 6.849 -0.200", "Al 0.205 1.803 0.325", "N 2.237 1.696 0.515", "Sc 5.025 1.825 0.445", "N 7.149 1.963 0.251", "Sc 2.518 3.682 0.860", "N -0.278 3.635 0.594", "Al 7.733 3.678 0.680", "N 4.626 3.731 0.999", "Al 0.175 7.481 1.371", "N 2.096 7.510 1.520", "Al 5.269 7.346 1.596", "N 7.169 7.290 1.422", "Al 2.768 0.532 1.919", "N -0.346 0.597 1.635", "Sc 7.593 0.600 1.763", "N 4.718 0.438 2.012", "Sc 0.000 4.321 2.580", "N 2.054 4.250 2.790", "Al 5.303 4.296 2.628", "N 7.289 4.277 2.509", "N -0.390 6.334 2.738", "Al 7.713 6.193 2.813"]}, "run_times": ["r²SCAN+rVV10 relaxation of the unit cell, with starts or steps proposed by the learned potential PET-MAD, and its Berry phases (4 atoms): 26 s on 8 vCPUs (AMD EPYC).", "r²SCAN+rVV10 relaxations and elastic bands of a clean wall in the DFT code, with starts or steps proposed by the learned potential PET-MAD (108 atoms): 710 s on 8 vCPUs (AMD EPYC).", "r²SCAN+rVV10 single points, with a search for lower electronic states (108 atoms): 142 s on 8 vCPUs (AMD EPYC).", "r²SCAN+rVV10 relaxations of the alloy's two single domains, in the DFT code, with starts or steps proposed by the learned potential PET-MAD (216 atoms): 482 s on 8 vCPUs (AMD EPYC).", "r²SCAN+rVV10 relaxations of the alloy with the wall at one place, in the DFT code, with starts or steps proposed by the learned potential PET-MAD, 5 runs (216 atoms): 237 to 293 s each on 8 vCPUs (AMD EPYC).", "r²SCAN+rVV10 elastic bands of one step of the wall, in the DFT code, with starts or steps proposed by the learned potential PET-MAD, 2 runs (216 atoms): 1,968 to 2,064 s each on 8 vCPUs (AMD EPYC).", "r²SCAN+rVV10 elastic bands of one step of the wall, in the DFT code, with starts or steps proposed by the learned potential PET-MAD (216 atoms): 2,481 s on 16 vCPUs (Intel Xeon).", "r²SCAN+rVV10 single points, with a search for lower electronic states (216 atoms): 1,087 s on 16 vCPUs (AMD EPYC).", "r²SCAN relaxation of the unit cell, with starts or steps proposed by the learned potential PET-MAD, and its Berry phases (4 atoms): 22 s on 8 vCPUs (AMD EPYC).", "r²SCAN single points, with a search for lower electronic states (216 atoms): 1,023 s on 16 vCPUs (AMD EPYC).", "PBEsol relaxation of the unit cell, with starts or steps proposed by the learned potential PET-MAD, and its Berry phases (4 atoms): 20 s on 8 vCPUs (AMD EPYC).", "PBEsol single points, with a search for lower electronic states (216 atoms): 276 s on 16 vCPUs (AMD EPYC).", "LDA relaxation of the unit cell, with starts or steps proposed by the learned potential PET-MAD, and its Berry phases (4 atoms): 17 s on 8 vCPUs (AMD EPYC).", "LDA single points, with a search for lower electronic states (216 atoms): 249 s on 16 vCPUs (AMD EPYC).", "HSE06 relaxation of the unit cell, with starts or steps proposed by the learned potential PET-MAD (4 atoms): 19 s on 8 vCPUs (AMD EPYC).", "HSE06 single points, with a search for lower electronic states (216 atoms): 161 s on one H200."]}